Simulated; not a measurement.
{"formula": "Ba3Ga2Ge4O14", "space_group": "P321", "property": "phonon spectrum", "method": {"name": "harmonic phonons by finite displacements in r²SCAN", "program": "The DFT code for the forces and phonopy 4.13 for the interpolation, with our own scripts for the force constants and sums", "known_error": "In our tests of r²SCAN on insulators without moments, the highest optical frequency at Γ, without any longitudinal shift, was typically 1.3% from the measured one (91 crystals) and the entropy at 298 K 1.2% (62), with nine in ten within about 6 and 4%, but one soft polar mode was 30% too low."}, "notes": ["The force constants are from frozen waves at 4 distinct wavevectors, on a superlattice that is at least 10 Å across.", "The LO–TO splitting is from Born charges and ε∞ found by perturbation theory with r²SCAN.", "The sums over the modes are given whether or not the crystal survives to each temperature, and leave out anharmonicity and thermal expansion.", "An instability between the calculated wavevectors could be missed, as could a weak one to a uniform strain.", "The Debye temperature is that of a Debye spectrum with the same mean frequency, and can lie far from the usual one, which rests on the sound waves.", "The dispersion's lines are in the reciprocal axes of the conventional cell, and run from Γ up to the wave that doubles the primitive cell. A point with * is interpolated, which is least sure for the lowest branches, and can make a real mode imaginary. At ζ = 0 the longitudinal modes have their shift for that direction.", "The remaining notes are on the crystal's structure and ground state.", "The gap in r²SCAN is typically 20 to 30% too narrow, by our tests."], "values": {"has_imaginary_modes": false, "highest_frequency_cm-1": 840, "optical_frequencies_at_gamma_cm-1": [87, 87, 92, 96, 96, 100, 112, 116, 116, 125, 125, 138, 153, 163, 163, 165, 170, 170, 200, 200, 205, 206, 234, 234, 259, 259, 261, 266, 266, 271, 286, 286, 305, 305, 328, 337, 337, 359, 359, 362, 427, 427, 456, 464, 464, 478, 478, 478, 524, 524, 531, 539, 685, 685, 709, 717, 724, 729, 729, 749, 749, 791, 800, 800, 820, 836], "frequencies_at_zone_boundary_cm-1": {"M": [60, 61, 66, 70, 81, 85, 87, 101, 102, 110, 112, 119, 127, 130, 142, 148, 151, 161, 172, 172, 175, 181, 192, 203, 230, 231, 234, 245, 252, 252, 272, 274, 281, 290, 299, 300, 323, 326, 335, 346, 357, 366, 399, 432, 432, 453, 467, 468, 476, 479, 480, 526, 530, 540, 544, 689, 702, 710, 719, 721, 730, 748, 749, 787, 790, 791, 814, 830, 831], "L": [68, 75, 77, 80, 88, 89, 89, 96, 97, 110, 115, 121, 136, 144, 144, 156, 162, 169, 171, 184, 191, 193, 195, 205, 205, 222, 224, 232, 233, 244, 265, 268, 272, 288, 289, 305, 311, 318, 324, 325, 353, 355, 392, 420, 424, 454, 471, 481, 491, 492, 502, 513, 531, 535, 536, 685, 690, 690, 721, 724, 730, 736, 738, 785, 795, 806, 822, 826, 830], "A": [71, 71, 86, 86, 87, 90, 99, 99, 105, 108, 113, 113, 132, 132, 146, 154, 154, 164, 186, 186, 188, 201, 201, 214, 215, 215, 224, 224, 230, 245, 245, 257, 269, 291, 291, 294, 313, 313, 337, 337, 352, 352, 393, 423, 423, 467, 478, 478, 490, 490, 501, 508, 508, 532, 552, 687, 687, 695, 727, 730, 730, 738, 738, 758, 801, 801, 819, 829, 840]}, "dispersion_cm-1": {"(ζ, 0, 0)": {"ζ = 0": [0, 0, 0, 87, 88, 92, 96, 96, 100, 111, 116, 122, 125, 127, 138, 153, 163, 165, 166, 170, 170, 200, 201, 205, 206, 234, 247, 259, 260, 261, 266, 266, 271, 286, 304, 305, 324, 328, 337, 344, 359, 362, 396, 427, 430, 456, 464, 464, 478, 478, 480, 524, 531, 539, 547, 685, 707, 709, 717, 724, 729, 747, 749, 785, 791, 800, 812, 820, 836], "ζ = 1/4*": [33, 36, 59, 83, 85, 87, 89, 91, 105, 108, 115, 120, 126, 131, 136, 151, 161, 161, 167, 173, 173, 189, 198, 205, 217, 231, 240, 251, 256, 257, 267, 270, 279, 290, 300, 303, 322, 329, 336, 344, 359, 364, 398, 428, 432, 454, 465, 466, 478, 478, 479, 525, 531, 539, 546, 686, 705, 710, 718, 723, 729, 747, 749, 785, 791, 795, 813, 824, 834], "ζ = 1/2": [60, 61, 66, 70, 81, 85, 87, 101, 102, 110, 112, 119, 127, 130, 142, 148, 151, 161, 172, 172, 175, 181, 192, 203, 230, 231, 234, 245, 252, 252, 272, 274, 281, 290, 299, 300, 323, 326, 335, 346, 357, 366, 399, 432, 432, 453, 467, 468, 476, 479, 480, 526, 530, 540, 544, 689, 702, 710, 719, 721, 730, 748, 749, 787, 790, 791, 814, 830, 831]}, "(ζ, ζ, 0)": {"ζ = 0": [0, 0, 0, 87, 88, 92, 96, 96, 100, 111, 116, 122, 125, 127, 138, 153, 163, 165, 166, 170, 170, 200, 201, 205, 206, 234, 247, 259, 260, 261, 266, 266, 271, 286, 304, 305, 324, 328, 337, 344, 359, 362, 396, 427, 430, 456, 464, 464, 478, 478, 480, 524, 531, 539, 547, 685, 707, 709, 717, 724, 729, 747, 749, 785, 791, 800, 812, 820, 836], "ζ = 1/3*": [59, 59, 70, 74, 76, 76, 87, 104, 104, 114, 121, 121, 122, 139, 139, 142, 153, 153, 170, 170, 178, 185, 185, 203, 231, 231, 239, 249, 249, 249, 276, 276, 285, 287, 287, 296, 332, 334, 334, 340, 360, 360, 402, 430, 430, 456, 468, 468, 477, 477, 478, 530, 536, 536, 540, 695, 695, 710, 720, 720, 730, 749, 749, 788, 788, 790, 815, 830, 830], "ζ = 1/2": [60, 61, 66, 70, 81, 85, 87, 101, 102, 110, 112, 119, 127, 130, 142, 148, 151, 161, 172, 172, 175, 181, 192, 203, 230, 231, 234, 245, 252, 252, 272, 274, 281, 290, 299, 300, 323, 326, 335, 346, 357, 366, 399, 432, 432, 453, 467, 468, 476, 479, 480, 526, 530, 540, 544, 689, 702, 710, 719, 721, 730, 748, 749, 787, 790, 791, 814, 830, 831]}, "(0, 0, ζ)": {"ζ = 0": [0, 0, 0, 87, 87, 96, 96, 100, 105, 113, 116, 116, 125, 125, 138, 153, 163, 163, 166, 170, 170, 200, 200, 205, 221, 234, 234, 259, 259, 262, 266, 266, 271, 286, 286, 305, 305, 337, 337, 359, 359, 362, 362, 427, 427, 456, 464, 464, 478, 478, 507, 524, 524, 539, 544, 685, 685, 714, 724, 729, 729, 749, 749, 791, 792, 800, 800, 830, 836], "ζ = 1/4*": [53, 54, 78, 79, 81, 93, 98, 100, 103, 112, 116, 118, 132, 133, 134, 149, 155, 162, 166, 173, 182, 202, 203, 208, 221, 223, 231, 238, 243, 259, 261, 264, 273, 281, 289, 301, 311, 321, 340, 345, 350, 355, 386, 420, 430, 462, 464, 478, 488, 488, 504, 504, 523, 534, 549, 678, 701, 704, 722, 725, 730, 732, 755, 767, 800, 802, 813, 831, 836], "ζ = 1/2": [71, 71, 86, 86, 87, 90, 99, 99, 105, 108, 113, 113, 132, 132, 146, 154, 154, 164, 186, 186, 188, 201, 201, 214, 215, 215, 224, 224, 230, 245, 245, 257, 269, 291, 291, 294, 313, 313, 337, 337, 352, 352, 393, 423, 423, 467, 478, 478, 490, 490, 501, 508, 508, 532, 552, 687, 687, 695, 727, 730, 730, 738, 738, 758, 801, 801, 819, 829, 840]}}, "density_of_states": {"bin_width_cm-1": 50, "percent_of_modes": [1, 11, 11, 11, 9, 9, 7, 4, 3, 9, 6, 0, 0, 3, 8, 4, 5]}, "mean_frequency_cm-1": 363, "mean_frequency_by_element_cm-1": {"Ba": 107, "Ga": 250, "Ge": 289, "O": 455}, "debye_temperature_of_the_mean_frequency_K": 696, "widest_gap_cm-1": 126, "branch_groups": [{"branches": 43, "range_cm-1": [0, 402], "kinetic_energy_percent": {"O": 45, "Ge": 22, "Ba": 21, "Ga": 11}}, {"branches": 2, "range_cm-1": [419, 433], "kinetic_energy_percent": {"O": 82, "Ga": 10}}, {"branches": 10, "range_cm-1": [451, 552], "kinetic_energy_percent": {"O": 84, "Ge": 11}}, {"branches": 14, "range_cm-1": [678, 840], "kinetic_energy_percent": {"O": 89}}], "zero_point_energy_meV_per_atom": 67.5, "vibrational_free_energy_meV_per_atom": {"50 K": 67, "100 K": 65, "200 K": 55, "298 K": 37, "600 K": -54, "1000 K": -229}, "vibrational_entropy_J_per_K_mol_atoms": {"50 K": 1.7, "100 K": 5.8, "200 K": 14.1, "298 K": 20.9, "600 K": 35.8, "1000 K": 47.8}, "isochoric_heat_capacity_J_per_K_mol_atoms": {"50 K": 3.6, "100 K": 8.7, "200 K": 15.2, "298 K": 18.9, "600 K": 22.9, "1000 K": 24.2}, "isochoric_specific_heat_at_298_K_J_per_g_K": 0.407, "mean_on_site_force_constant_N_per_m": {"Ba": 111, "Ga": 384, "Ge": 506, "O": 245}, "rms_displacement_along_one_axis_at_298_K_Å": {"Ba": 0.083, "Ga": 0.075, "Ge": 0.065, "O": 0.091}, "rms_displacement_along_one_axis_at_0_K_Å": {"Ba": 0.036, "Ga": 0.038, "Ge": 0.035, "O": 0.058}, "rms_displacement_by_axis_at_298_K_Å": {"Ba": {"c": 0.089, "perpendicular to c": 0.08}, "Ga": {"c": 0.078, "perpendicular to c": 0.074}, "Ge": {"c": 0.062, "perpendicular to c": 0.067}, "O": {"c": 0.087, "perpendicular to c": 0.093}}}, "structure": {"cell": {"a": 8.617, "c": 5.009}, "sites": [["Ba", "3e", 0.4278, 0, 0], ["Ga", "2d", "1/3", "2/3", 0.5015], ["Ge", "1a", 0, 0, 0], ["Ge", "3f", 0.7559, 0, 0.5], ["O", "2d", "1/3", "2/3", 0.8537], ["O", "6g", 0.0975, 0.2042, 0.7706], ["O", "6g", 0.1649, 0.7177, 0.3532]], "relaxed_in": "r²SCAN", "starting_structure": "a calculated one from the Open Quantum Materials Database"}, "ground_state": {"method": "r²SCAN", "program": "dft", "energy_above_hull_meV_per_atom": 14, "magnetic_order": "none"}, "notes_on_the_results": {"notes": ["The optical frequencies at Γ are without the shift of the longitudinal modes, which takes none above the highest.", "The zone's boundary is listed only where a wave doubles the cell. The softest mode there has 49% of its kinetic energy on Ba, 27% on Ge and 17% on O. Ba moves furthest."]}, "run_times": {"this_property": ["r²SCAN single point (23 atoms, 72 k-points): 26 s on 4 vCPUs (AMD EPYC).", "r²SCAN single point, 110 runs: from 9 s (23 atoms, 72 k-points) to 39 s (46 atoms, 36 k-points) on 16 vCPUs (AMD EPYC), summing to 42 min.", "r²SCAN DFPT permittivity and Born charges with their ground state (23 atoms, 36 k-points, further k-points of its own for the field's response): 21 s on 16 vCPUs (AMD EPYC).", "phonopy, phonon spectrum and thermal properties from given force constants (23 atoms): 6 s on 4 vCPUs (AMD EPYC).", "phonopy, phonon density of states from given force constants (23 atoms): 4 s on 4 vCPUs (AMD EPYC).", "phonopy, phonon dispersion from given force constants (23 atoms): 2 s on 4 vCPUs (AMD EPYC).", "Together these used 11 vCPU-hours."]}}